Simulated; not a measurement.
{"formula": "CeTeCl", "space_group": "P4/nmm", "property": "band gap and magnetic moments under pressure", "method": {"name": "r²SCAN+rVV10, from cells of slightly less and more volume with the shape and atoms relaxed, at 0 K", "program": "dft", "known_error": "In our tests of r²SCAN on nine mostly stiff crystals without moments, the gap's dE/d ln V was on average 1.0 eV from the measured one and its dE/dP 7 meV per GPa, though a soft crystal's error per GPa can be many times that, and those tests say nothing of a magnet's slopes."}, "notes": ["The remaining notes are on the crystal's structure and ground state.", "r²SCAN leaves the 4f electron of trivalent Ce at the Fermi level, which can make an insulator a metal. A partly filled 4f shell has several states in r²SCAN, and a calculation can end in one that is up to 0.1 eV per atom above the lowest.", "Beside the open 4f shell of trivalent Ce, Eu or Yb, the gap in r²SCAN+rVV10 usually opens at the 4f levels, and was 4 to 8 times too narrow in our tests on five oxides.", "r²SCAN+rVV10 can choose the wrong magnetic order, or give one to a crystal that really has none."], "caution": "Some of these results are doubtful; see the notes after them.", "values": {"gap_slope_with_pressure_meV_per_GPa": null, "gap_slope_with_log_volume_eV": null, "least_direct_gap_slope_with_log_volume_eV": null, "log_moment_slope_with_log_volume": null, "hydrostatic_bulk_modulus_GPa": null}, "structure": {"origin_choice": 2, "cell": {"a": 4.493, "c": 8.219}, "sites": [["Ce", "2c", 0.25, 0.25, 0.2405], ["Te", "2c", 0.25, 0.25, 0.6381], ["Cl", "2a", 0.75, 0.25, 0]], "relaxed_in": "r²SCAN+rVV10", "starting_structure": "a calculated one from the Materials Project"}, "ground_state": {"method": "r²SCAN+rVV10", "program": "dft", "energy_above_hull_meV_per_atom": 0, "band_gap_eV": 0.69, "magnetic_order": "antiferromagnetic", "kind_of_order_is_decided_in_this_method": false}, "notes_on_the_results": {"notes": ["Under pressure the energy jumps in a strained cell, as it does where the electrons end in another state, so no slope is given.", "A small strain leads to a lower energy, so the structure may be unstable, and these results are for it with its symmetry kept.", "Spin–orbit coupling is left out. With Te it can narrow the gap, and change its slope.", "The remaining notes are on the crystal's structure and ground state.", "The magnetic order is undecided, since the lowest states are too close to rank with confidence.", "The gap depends on the order: in r²SCAN+rVV10 and on the same k-points, another state, with a net moment of 1.0 μB per formula unit, has a gap that is 0.09 eV narrower."]}, "run_times": {"this_property": ["r²SCAN+rVV10 relaxation in a fixed cell, 2 runs (12 atoms, 108 k-points, spin-polarised): 3.0 min (3 steps) and 8.2 min (5 steps) on 16 vCPUs (AMD EPYC)."]}}